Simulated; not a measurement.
{"formula": "Li3Cr2O5", "space_group": "P-1", "property": "relaxed structure and formation energy", "method": {"name": "r²SCAN+U (U = 1 eV on Cr)", "program": "dft", "known_error": "On oxides and halides with a U in our tests, it missed measured formation enthalpies by 0.03 eV per atom and volumes by 1% on average. Its competing phases and elements may have used any of our builds. Put on one zero, their energies agreed within 0.13 meV per atom in nine of ten, but about one magnetic run in fifty ended in another state."}, "notes": ["The hull is built from a list of measured and predicted phases of these elements, in the same method. Most of those were relaxed by a learned potential and then loosely by DFT, which in a few left the potential's cell as it was.", "The energies of the metals with a U, and of O₂, F₂ and Cl₂, each have a shift that is fitted to measured formation enthalpies.", "A label such as Li1 counts that element's sites, in the structure's order.", "The formation energy is relative to bcc Li, Cr's fitted energy and O₂'s fitted energy.", "Our list of phases has no other structure of this formula, so none was compared.", "Its gap is called direct or indirect in the zone of the magnetic cell, which is twice as large as the crystal's primitive cell and folds its bands.", "In our tests on oxides, the gap in r²SCAN with a U missed measured ones by 0.5 eV on average, and was about as often too wide as too narrow.", "r²SCAN+U can choose the wrong magnetic order, or give one to a crystal that really has none."], "caution": "Some of these results are doubtful; see the notes after them.", "structure": {"cell": {"a": 4.979, "b": 5.036, "c": 7.662, "alpha": 70.43, "beta": 70.66, "gamma": 79.88}, "sites": [["Li", "1a", 0, 0, 0], ["Li", "1h", 0.5, 0.5, 0.5], ["Li", "2i", 0.1099, 0.5047, 0.2919], ["Li", "2i", 0.2813, 0.4964, 0.9045], ["Cr", "2i", 0.1947, 0.9994, 0.6033], ["Cr", "2i", 0.4118, 0.0047, 0.193], ["O", "2i", 0.0632, 0.2308, 0.1635], ["O", "2i", 0.1572, 0.7757, 0.4386], ["O", "2i", 0.2731, 0.2216, 0.7436], ["O", "2i", 0.3752, 0.7737, 0.042], ["O", "2i", 0.4533, 0.2263, 0.3518]], "relaxed_in": "r²SCAN+U (U = 1 eV on Cr)", "before_relaxation": {"source": "a guess, made by putting other elements into another crystal's structure, and relaxing or resizing it with learned potentials", "space_group": "P-1", "cell": {"a": 4.96, "b": 5.017, "c": 7.601, "alpha": 71.28, "beta": 71.25, "gamma": 79.98}, "sites": [["Li", "1a", 0, 0, 0], ["Li", "1h", 0.5, 0.5, 0.5], ["Li", "2i", 0.1041, 0.5104, 0.2925], ["Li", "2i", 0.2891, 0.5006, 0.9066], ["Cr", "2i", 0.1957, 0.9988, 0.6082], ["Cr", "2i", 0.4028, 0.0002, 0.1937], ["O", "2i", 0.0514, 0.229, 0.1691], ["O", "2i", 0.1525, 0.7768, 0.4426], ["O", "2i", 0.2653, 0.2253, 0.7419], ["O", "2i", 0.3693, 0.77, 0.0458], ["O", "2i", 0.4474, 0.2222, 0.3567]]}}, "values": {"formation_energy_eV_per_atom": -2.299, "energy_above_hull_meV_per_atom": 17, "band_gap_eV": 0.52, "gap_is_direct": false, "least_direct_gap_eV": 0.56, "density_g_per_cm3": 3.99, "volume_Å3_per_atom": 8.52, "magnetic_order": "antiferromagnetic", "kind_of_order_is_decided_in_this_method": true, "net_moment_μB_per_formula_unit": 0.0, "dimensions_of_bonding": 3, "is_polar": false, "nearest_neighbours_Å": {"Cr–O": 1.85, "Li–O": 2.02}, "neighbours": {"Li1 and Li2": "6 O at 2.03 to 2.14 Å [LiO₆ octahedron, angles 83 to 97°]", "Li3 and Li4": "6 O at 2.02 to 2.22 Å [LiO₆ octahedron, angles 82 to 99°]", "Cr1": "6 O at 1.95 to 2.02 Å [CrO₆ octahedron, angles 83 to 96°]", "Cr2": "6 O at 1.85 to 1.99 Å [CrO₆ octahedron, angles 84 to 96°]", "O1, O3 and O4": "2 Cr at 1.85 to 1.96 Å and 4 Li at 2.02 to 2.20 Å", "O2 and O5": "3 Cr at 1.97 to 2.02 Å and 3 Li at 2.08 to 2.22 Å"}, "shortest_distances_of_other_pairs_Å": {"Li–Li": 2.7, "Cr–Cr": 2.81, "Li–Cr": 2.81}, "lowest_mixture_of_other_formulas": [{"formula": "LiCrO2", "space_group": "R-3m", "share_of_atoms": 0.6, "formation_energy_eV_per_atom": -2.41, "structure_is_from": "the Materials Project"}, {"formula": "Li3CrO4", "space_group": "Pmn2_1", "share_of_atoms": 0.4, "formation_energy_eV_per_atom": -2.174, "structure_is_from": "the Materials Project"}], "energy_above_that_mixture_meV_per_atom": 17}, "notes_on_the_results": {"notes": ["A learned potential took the first steps in at least one of the crystal's relaxations, and DFT finished the one that gave this structure. The crystal may be unstable against a distortion of lower symmetry.", "Through its 6 O, each Li shares edges with 6 to 8 Li and 4 to 6 Cr, and corners with 1 to 6 Li (Li–O–Li 170 to 173°) and 0 to 5 Cr. Through its 6 O, Cr1 shares edges with 7 Li and 5 Cr, and corners with 6 Li. Through its 6 O, Cr2 shares edges with 8 Li and 4 Cr, and corners with 6 Li.", "The relaxed crystal is itself among the listed phases, one built by analogy with a form of Li₃Co₂O₅.", "Against the structure on which the magnetic orders were first compared, the change to the lowest one's structure shifts atoms by up to 0.09 Å.", "Occupations of the d shells' natural orbitals, out of 1 for each spin, with U = 1 eV on Cr: Cr1, majority 0.99, 0.98, 0.95, 0.32 × 2 and minority 0.25 × 2, 0.11, 0.10 × 2; Cr2, majority 0.98 × 2, 0.43 × 2, 0.35 and minority 0.33, 0.31, 0.19, 0.14, 0.13.", "The electrons with a U may settle in several states, and this is the lowest that a search found in this cell.", "The search for the ground state also went on from the structure and moments of another calculation of this crystal, which had ended lower than its usual starts, and whose times aren't counted here. That calculation began from its own structure, in space group P-1, which may have been a measured one."]}, "run_times": {"relaxation_and_ground_state": ["The learned potential PET-OMat, first guess at the structure, which DFT may not use (20 atoms): 8 s on 4 vCPUs (AMD EPYC).", "r²SCAN+U single point, 58 runs: from 9 s (20 atoms, 72 k-points, spin-polarised) to 62 s (40 atoms, 140 k-points, spin-polarised) on 16 vCPUs, summing to 29 min.", "r²SCAN+U search for the lowest filling of the orbitals (20 atoms, 18 k-points, spin-polarised, light settings): 3.2 min on 4 vCPUs (Intel Xeon).", "r²SCAN+U search for the lowest filling of the orbitals, 2 runs (40 atoms, 12 k-points, spin-polarised, light settings): 15 to 16 s each on 16 vCPUs (Intel Xeon).", "r²SCAN+U relaxation, 8 runs (spin-polarised): from 50 s (20 atoms, 120 k-points, 9 steps) to 1.7 min (40 atoms, 60 k-points, 8 steps) on 16 vCPUs (Intel Xeon), summing to 11 min.", "r²SCAN+U single point, 4 runs (40 atoms, spin-polarised): from 11 s (24 k-points, light settings) to 67 s (140 k-points) on 16 vCPUs (Intel Xeon), summing to 2.6 min.", "r²SCAN+U relaxation, 2 runs (40 atoms, 72 k-points, spin-polarised): 20 s (2 steps) and 2.4 min (9 steps) on 16 vCPUs (Intel Xeon).", "r²SCAN+U single point with band energies, 2 runs (40 atoms, 140 k-points, spin-polarised): 64 s (bands at 45 k-points) and 2.2 min (bands at 251 k-points) on 16 vCPUs (Intel Xeon).", "Together these used 13 vCPU-hours."]}}